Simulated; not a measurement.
{"material": "amorphous As₃₅Si₃₀S₂₃Te₁₂", "family": "infrared chalcogenide glasses", "design": {"base": "As", "second": "Si", "second_percent": 30, "third": "Te", "third_percent": 12, "fourth": "S", "fourth_percent": 23}, "nominal_atomic_percent": {"As": 35.0, "S": 23.0, "Si": 30.0, "Te": 12.0}, "method": "One cell of this glass, which learned potentials quenched from the melt and DFT then relaxed. One cell's values scatter about the glass's. The melts were cooled under a load, which was chosen to bring six trial glasses near their measured densities. So fast a quench leaves more disorder than a real glass has, and the composition may really crystallise or unmix. VASP then calculated the cells in r²SCAN+rVV10 at one k-point, without spin. A cell counts as relaxed if no force is over 0.15 eV/Å. A learned potential proposes how the ions follow a strain or a field, and directions in which it slides are pinned. That can leave one cell's modulus a fifth too high. The moduli are Voigt's averages, an upper bound. Neighbours are counted within 0.4 Å of the sum of their covalent radii but not across four-membered rings, and their means are over the atoms. The mean bond length averages each kind of bond's median. The formation energy is from the elements' crystals and molecules, whose runs had their own cutoff and k-meshes, with no correction. The electrons' responses are plain r²SCAN's. The spectrum is of independent electrons on a finer mesh, with the empty bands raised by HSE06's shift. Tauc's line is fitted where α is 100,000 to 400,000 per cm. The index is at 1550 nm, from that spectrum alone. The index leaves out the defects' absorption, below the Tauc gap or under 0.25 eV in r²SCAN. A nearly gapless cell's index can be a fifth from the others'.", "check_against_measurements": {"summary": "Against measurements on chalcogenide films and glasses, this method's mean error, and its root-mean-square error in a change, were: density 3% low and 4% (32 cases, and 1 with no value); Young's modulus 14% low and 20% (32 cases); index 7% high and 11% (18 cases); dielectric constant κ 4% high and 24% (8 cases, and 2 with no value); Tauc gap 22% low and 29% (27 cases). Over amorphous materials of all sorts, they were 1% high and 2% for 50 bond lengths, and 1% high and 13% for 53 coordination numbers. Between like materials the Tauc gap did no better than predicting no change. There were too few cases to judge dielectric constant κ. No formation energy or thermal conductivity was compared.", "properties": {"density": {"bar": "met", "least_change_taken_as_resolved": "10%"}, "Young's modulus": {"bar": "missed, with an error in a change of 20%, against a bar of 13% and 44% for predicting no change", "least_change_taken_as_resolved": "22%"}, "refractive index": {"bar": "missed, with an error in a change of 11%, against a bar of 3.5% and 22% for predicting no change", "least_change_taken_as_resolved": "13%"}, "mean bond length": {"bar": "missed, with an error in a change of 2.7% among films, against a bar of 2% and 22% for predicting no change", "least_change_taken_as_resolved": "4%"}, "mean coordination number": {"bar": "missed, with an error in a change of 13% (15% among films), against a bar of 10% and 69% for predicting no change", "least_change_taken_as_resolved": "17%"}}, "failed": {"Tauc gap, between like materials": "an error in a change of 29%, against a bar of 9% and 24% for predicting no change"}}, "atoms_in_the_cell": {"As": 34, "S": 22, "Si": 29, "Te": 12}, "density_g_per_cm3": 3.524, "youngs_modulus_gpa": 25.814, "mean_coordination": 2.928, "mean_bond_length_angstrom": 2.364, "formation_energy_ev_per_atom": -0.154, "bulk_modulus_gpa": 17.512, "shear_modulus_gpa": 10.29, "failures": [], "structure_from_the_learned_potential": {"cubic_cell_side_angstrom": 13.754, "positions_angstrom": {"As": [[1.143, 7.256, 9.887], [3.224, 5.956, 1.266], [11.579, 5.144, 10.361], [12.267, 10.692, 3.91], [3.395, 11.995, 1.972], [4.707, 0.163, 1.133], [13.367, 5.797, 6.815], [0.565, 7.035, 12.318], [0.113, 11.95, 0.915], [1.585, 7.294, 6.81], [5.574, 12.385, 13.026], [12.155, 11.736, 12.928], [12.272, 8.316, 4.573], [0.341, 9.958, 2.422], [4.389, 5.638, 5.074], [12.318, 0.204, 11.782], [11.165, 8.498, 8.425], [6.071, 2.881, 5.88], [8.167, 6.545, 9.917], [6.689, 13.676, 2.682], [0.219, 3.488, 13.532], [8.583, 1.395, 13.03], [7.678, 4.455, 11.217], [0.085, 0.525, 1.652], [1.071, 13.182, 8.503], [1.709, 4.817, 9.997], [7.008, 9.995, 4.209], [7.679, 1.002, 6.216], [11.025, 1.855, 13.088], [11.389, 0.933, 1.64], [10.31, 8.248, 6.08], [12.572, 10.314, 7.518], [5.589, 12.039, 4.18], [6.977, 3.955, 7.92]], "S": [[4.663, 6.606, 11.549], [7.902, 6.069, 4.64], [6.176, 3.817, 2.515], [6.525, 0.738, 10.032], [12.387, 8.217, 12.364], [2.719, 9.96, 13.011], [5.622, 8.855, 0.861], [2.16, 12.226, 5.038], [5.303, 7.738, 8.086], [11.327, 5.289, 3.937], [12.675, 2.739, 8.525], [9.088, 2.761, 3.621], [4.358, 13.686, 7.263], [1.525, 2.681, 6.609], [12.141, 1.911, 4.932], [9.14, 7.878, 11.471], [13.249, 13.446, 6.886], [3.417, 9.032, 4.28], [3.281, 10.275, 7.806], [9.608, 1.517, 9.301], [10.05, 4.26, 6.726], [9.742, 12.406, 5.626]], "Si": [[8.51, 0.505, 10.828], [7.629, 1.727, 8.469], [0.322, 1.129, 13.095], [10.7, 3.469, 4.845], [7.407, 3.988, 4.254], [2.613, 7.032, 4.663], [4.21, 4.594, 3.059], [7.168, 12.099, 0.975], [9.903, 5.989, 5.411], [13.672, 4.868, 11.551], [5.967, 7.541, 10.126], [0.238, 9.067, 6.049], [10.885, 6.747, 11.972], [10.411, 10.791, 2.457], [6.163, 12.94, 6.318], [13.327, 1.785, 6.745], [2.808, 12.23, 7.091], [10.803, 12.521, 0.929], [12.724, 6.728, 8.914], [5.28, 4.6, 11.15], [4.474, 10.596, 0.36], [0.576, 4.035, 8.019], [1.642, 10.207, 4.499], [7.235, 9.923, 1.825], [8.988, 11.232, 4.222], [2.2, 11.919, 13.686], [2.502, 3.806, 0.536], [5.297, 9.873, 8.434], [8.916, 12.846, 13.473]], "Te": [[7.759, 5.278, 13.678], [9.428, 8.765, 1.333], [1.075, 6.424, 2.717], [2.359, 0.013, 12.026], [4.554, 3.019, 12.958], [10.461, 5.31, 0.264], [9.234, 11.863, 11.161], [5.863, 9.889, 10.886], [4.549, 3.869, 8.863], [2.652, 2.541, 2.722], [7.311, 11.119, 7.599], [0.165, 11.001, 9.638]]}}, "structure_relaxed_by_dft": {"cubic_cell_side_angstrom": 13.818, "positions_angstrom": {"As": [[1.175, 7.305, 9.888], [3.271, 5.957, 1.266], [11.666, 5.18, 10.405], [12.298, 10.779, 3.96], [3.432, 12.008, 1.96], [4.66, 0.131, 1.08], [13.4, 5.788, 6.836], [0.616, 7.063, 12.346], [0.083, 12.016, 0.978], [1.53, 7.304, 6.801], [5.594, 12.433, 13.041], [12.168, 11.858, 13.021], [12.213, 8.374, 4.562], [0.27, 9.976, 2.453], [4.247, 5.49, 5.166], [12.38, 0.254, 11.863], [11.252, 8.539, 8.478], [6.136, 2.887, 5.932], [8.235, 6.519, 9.928], [6.621, 13.791, 2.707], [0.259, 3.507, 13.525], [8.635, 1.477, 13.093], [7.794, 4.451, 11.301], [0.117, 0.587, 1.688], [1.097, 13.238, 8.532], [1.74, 4.853, 9.983], [7.056, 10.06, 4.211], [7.715, 0.976, 6.241], [11.093, 1.938, 13.129], [11.486, 1.088, 1.643], [10.3, 8.28, 6.165], [12.615, 10.351, 7.498], [5.601, 12.078, 4.18], [7.029, 3.947, 7.98]], "S": [[4.745, 6.581, 11.573], [7.903, 6.096, 4.718], [6.199, 3.865, 2.527], [6.6, 0.772, 10.081], [12.51, 8.286, 12.384], [2.726, 9.987, 13.093], [5.671, 8.927, 0.878], [2.165, 12.187, 5.057], [5.367, 7.771, 8.108], [11.315, 5.314, 4.003], [12.758, 2.731, 8.583], [9.113, 2.782, 3.656], [4.35, 13.727, 7.249], [1.51, 2.68, 6.63], [12.138, 1.904, 5.011], [9.224, 7.905, 11.474], [13.353, 13.488, 6.898], [3.416, 8.988, 4.343], [3.297, 10.31, 7.907], [9.696, 1.474, 9.338], [10.057, 4.271, 6.799], [9.785, 12.441, 5.725]], "Si": [[8.576, 0.542, 10.895], [7.716, 1.708, 8.5], [0.353, 1.142, 13.17], [10.714, 3.484, 4.916], [7.436, 4.021, 4.272], [2.589, 6.983, 4.684], [4.219, 4.598, 3.081], [7.142, 12.223, 0.987], [9.906, 5.998, 5.486], [13.765, 4.887, 11.56], [6.038, 7.531, 10.146], [0.175, 9.056, 6.025], [10.995, 6.815, 11.997], [10.459, 11.003, 2.477], [6.161, 12.995, 6.318], [13.385, 1.774, 6.793], [2.822, 12.239, 7.115], [10.854, 12.736, 0.957], [12.811, 6.742, 8.949], [5.382, 4.576, 11.208], [4.503, 10.657, 0.33], [0.572, 4.035, 8.036], [1.648, 10.173, 4.511], [7.26, 10.029, 1.822], [9.006, 11.354, 4.256], [2.16, 11.925, 13.784], [2.561, 3.811, 0.471], [5.325, 9.898, 8.484], [8.918, 12.997, 13.603]], "Te": [[7.838, 5.406, 13.722], [9.513, 8.971, 1.305], [1.084, 6.4, 2.696], [2.378, 13.804, 12.124], [4.65, 3.005, 13.038], [10.554, 5.424, 0.26], [9.243, 11.957, 11.313], [5.94, 9.874, 10.934], [4.602, 3.796, 8.945], [2.677, 2.504, 2.638], [7.307, 11.198, 7.65], [0.118, 11.055, 9.635]]}}, "run_times": ["melt and quench on a learned NEP in LAMMPS, and an anneal on PET-MAD-S 1.6, 6 runs (97 to 103 atoms): 1,173 to 1,482 s each on 4 vCPUs (AMD EPYC).", "r²SCAN+rVV10 relaxation in VASP, 6 runs (97 to 103 atoms): 463 to 1,126 s each on 16 vCPUs (AMD EPYC).", "r²SCAN response to a field in VASP, 3 runs (97 to 103 atoms): 1,570 to 2,935 s each on 16 vCPUs (AMD EPYC).", "r²SCAN+rVV10 force constants in VASP, 3 runs (97 to 103 atoms): 644 to 3,910 s each on 16 vCPUs (AMD EPYC).", "r²SCAN+rVV10 elastic constants in VASP, 6 runs (97 to 103 atoms): 573 to 1,511 s each on 16 vCPUs (AMD EPYC, Intel Xeon).", "HSE06 levels in VASP, 4 runs (97 to 103 atoms): 114 to 302 s each on 16 vCPUs (AMD EPYC, Intel Xeon).", "r²SCAN optical spectrum in VASP, 4 runs (97 to 103 atoms): 543 to 1,074 s each on 16 vCPUs (AMD EPYC).", "r²SCAN response to a field in VASP, with no result: 115 s on 16 vCPUs (AMD EPYC)."]}